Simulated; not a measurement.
{"formula": "BaCa3Cu", "space_group": "Pm-3m", "property": "Bader charges", "method": {"name": "r²SCAN, with Bader's analysis of the density", "program": "our DFT code", "known_error": "In our tests on over 100 crystals, our DFT code's and VASP's mean charges of an element differed by 0.01 e in the median, and by about 0.3 e at most, in perchlorates, where our DFT code's match a calculation with all the electrons."}, "notes": ["A Bader charge is not an oxidation state: in a salt it's usually smaller, and in an alloy it also counts how the atoms share the space.", "Our own script averages the atoms' charges, and gives any maximum of the density on a bond between two like atoms of a non-metal or metalloid to those atoms.", "Electrons between the atoms, as in an electride, count as an atom's unless the density has a maximum there.", "The remaining notes are on the crystal's structure and ground state.", "r²SCAN can give a metal moments that are too large, or that the real one lacks, and can choose the wrong order."], "values": {"mean_charges_e": {"Ba": 0.58, "Ca": 0.99, "Cu": -3.54}, "mean_basin_volumes_Å3": {"Ba": 47.2, "Ca": 25.4, "Cu": 76.2}}, "structure": {"cell": {"a": 5.846}, "sites": [["Ba", "1a", 0, 0, 0], ["Ca", "3c", 0, 0.5, 0.5], ["Cu", "1b", 0.5, 0.5, 0.5]], "relaxed_in": "r²SCAN", "starting_structure": "a calculated one from the Alexandria database"}, "ground_state": {"method": "r²SCAN", "program": "our DFT code", "energy_above_hull_meV_per_atom": 41, "magnetic_order": "ferromagnetic"}, "run_times": {"this_property": ["Our DFT code, r²SCAN single point with Bader charges (5 atoms, 500 k-points, spin-polarised): 55 s on 4 vCPUs (AMD EPYC)."]}}